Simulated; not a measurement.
{"formula": "C14H12Cl2OS", "space_group": "P1", "property": "effective masses", "method": {"name": "r²SCAN+rVV10 without spin–orbit coupling or phonons, as the bare bands' conductivity masses, averaged over each edge's carriers at 300 K", "program": "The DFT code and BoltzTraP2 26.3.1"}, "notes": ["A carrier's mass is the harmonic mean over directions.", "The distance to the next band is the least at one k-point, among the states within 0.1 eV of the edge.", "A density-of-states mass gives the effective density of states at 300 K, and can lie under the conductivity mass where a band isn't parabolic.", "Values are capped at 50 mₑ. A heavier mass is only rough, and the interpolation's noise can make it far too light.", "Coordinates of k are in the reciprocal axes of the conventional cell.", "The remaining notes are on the crystal's structure and ground state.", "In a crystal of molecules, the gap in r²SCAN+rVV10 was typically 35 to 45% narrower than by G₀W₀ in our tests."], "values": {"electron_mass_mₑ": 21, "electron_masses_by_direction_mₑ": {"at 11° from c": 12, "at 19° from the normal to the bc plane": 24, "at 19° from b": "over 50"}, "electron_density_of_states_mass_mₑ": 11, "effective_density_of_conduction_states_at_300_K_per_cm3": 9.1e+20, "conduction_bottom_at": "zone-boundary point k = (0.5, 0.5, 0.5)", "distance_to_the_next_conduction_band_eV": 0.18, "hole_mass_mₑ": 15, "hole_masses_by_direction_mₑ": {"at 26° from [1−10]": 10, "at 14° from b": 14, "at 12° from the normal to the ab plane": 29}, "hole_density_of_states_mass_mₑ": 9.3, "effective_density_of_valence_states_at_300_K_per_cm3": 7.1e+20, "valence_top_at": "zone-boundary point k = (0, 0.5, −0.5)", "distance_to_the_next_valence_band_eV": 0.02}, "structure": {"cell": {"a": 8.915, "b": 9.585, "c": 9.831, "alpha": 83.82, "beta": 62.31, "gamma": 62.04}, "sites": [["C", "1a", 0, 0, 0], ["C", "1a", 0.001, 0.0186, 0.8576], ["C", "1a", 0.0392, 0.3, 0.308], ["C", "1a", 0.0527, 0.3776, 0.7175], ["C", "1a", 0.0556, 0.393, 0.8553], ["C", "1a", 0.1179, 0.4024, 0.2766], ["C", "1a", 0.16, 0.1362, 0.2647], ["C", "1a", 0.2128, 0.2594, 0.5959], ["C", "1a", 0.2208, 0.2932, 0.8694], ["C", "1a", 0.3171, 0.343, 0.2016], ["C", "1a", 0.3524, 0.6274, 0.6222], ["C", "1a", 0.359, 0.0755, 0.1903], ["C", "1a", 0.3764, 0.1591, 0.611], ["C", "1a", 0.3753, 0.6394, 0.7498], ["C", "1a", 0.3829, 0.1762, 0.7471], ["C", "1a", 0.3972, 0.4563, 0.1764], ["C", "1a", 0.4229, 0.4781, 0.3142], ["C", "1a", 0.437, 0.1788, 0.1588], ["C", "1a", 0.4678, 0.6566, 0.4799], ["C", "1a", 0.5131, 0.6796, 0.7335], ["C", "1a", 0.5636, 0.0699, 0.7597], ["C", "1a", 0.6076, 0.6937, 0.464], ["C", "1a", 0.6331, 0.7036, 0.591], ["C", "1a", 0.7272, 0.1043, 0.6528], ["C", "1a", 0.8807, 0.8092, 0.0384], ["C", "1a", 0.881, 0.8291, 0.8963], ["C", "1a", 0.9398, 0.9342, 0.8078], ["C", "1a", 0.9399, 0.8953, 0.0882], ["H", "1a", 0.0476, 0.0645, 0.0403], ["H", "1a", 0.0522, 0.0966, 0.7855], ["H", "1a", 0.0243, 0.5301, 0.3112], ["H", "1a", 0.1, 0.0553, 0.2884], ["H", "1a", 0.2093, 0.2438, 0.4902], ["H", "1a", 0.2235, 0.3054, 0.9766], ["H", "1a", 0.2442, 0.5965, 0.6359], ["H", "1a", 0.2873, 0.6165, 0.861], ["H", "1a", 0.2995, 0.4908, 0.4246], ["H", "1a", 0.2963, 0.5734, 0.1656], ["H", "1a", 0.4537, 0.9479, 0.156], ["H", "1a", 0.5003, 0.0667, 0.5158], ["H", "1a", 0.535, 0.4164, 0.0708], ["H", "1a", 0.5374, 0.0819, 0.8788], ["H", "1a", 0.5919, 0.1321, 0.1004], ["H", "1a", 0.6126, 0.9451, 0.7251], ["H", "1a", 0.6969, 0.7143, 0.352], ["H", "1a", 0.7392, 0.1171, 0.5369], ["H", "1a", 0.7446, 0.7293, 0.579], ["H", "1a", 0.8343, 0.728, 0.1081], ["H", "1a", 0.8399, 0.7606, 0.8532], ["H", "1a", 0.8842, 0.3485, 0.3664], ["H", "1a", 0.925, 0.4555, 0.7056], ["H", "1a", 0.9286, 0.4806, 0.9528], ["O", "1a", 0.6118, 0.6485, 0.1759], ["O", "1a", 0.9712, 0.7941, 0.5705], ["S", "1a", 0.4313, 0.666, 0.314], ["S", "1a", 0.9685, 0.9406, 0.6146], ["Cl", "1a", 0.5375, 0.6961, 0.8954], ["Cl", "1a", 0.6335, 0.3114, 0.3084], ["Cl", "1a", 0.7033, 0.2817, 0.7212], ["Cl", "1a", 0.9422, 0.8675, 0.2654]], "relaxed_in": "r²SCAN+rVV10", "starting_structure": "a measured one from the Crystallography Open Database"}, "ground_state": {"method": "r²SCAN+rVV10", "program": "dft", "energy_above_hull_meV_per_atom": 207, "magnetic_order": "none"}, "notes_on_the_results": {"notes": ["Electrons, whose edge lies at the zone-boundary point k = (0.5, 0.5, 0.5): 11.7 mₑ at 11° from c, 24.1 at 19° from the normal to the bc plane and 73 at 19° from b, with a harmonic mean of 21.3. Their density-of-states mass, with all bands and valleys, is 10.9 mₑ. At the edge's own wavevector, the next band lies 0.36 eV higher. Among the states within 0.1 eV of the edge, that vertical distance falls to about 0.18 eV."], "on_the_method": {"known_error": "We have no test on crystals of molecules or on bands as narrow as its electrons' and holes', whose masses depend strongly on the functional, and whose real carriers often hop as small polarons."}}, "run_times": {"this_property": ["r²SCAN+rVV10 single point with band energies, 4 runs (60 atoms, 3×3×3 k-mesh): from 31 s (bands at 61 k-points) to 3.6 min (bands at 320 k-points) on 16 vCPUs, summing to 6.5 min.", "BoltzTraP2, band interpolation and Boltzmann transport (60 atoms, 6 bands, 178 irreducible k-points): 3 s on 4 vCPUs (Intel Xeon).", "Together these used 1.7 vCPU-hours."]}}